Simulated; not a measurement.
{"material": "Au(001) on Li-ended LiAlO₂(101) (γ-LiAlO₂ structure)", "family": "metal films on oxides and halides", "design": {"metal": "Au(001)", "substrate": "LiAlO2(101):Li"}, "interface": "Au(001) on Li-ended LiAlO₂(101) (γ-LiAlO₂ structure)", "metal_structure": "fcc", "model": "A clean film on a clean face, at 0 K. It is strained to a common cell with at least six of its atoms to a layer, and never to a smaller one or a multiple of that, even where the two lattices match, so it usually meets the face at many different sites. The work of adhesion is the work to part them, or twice the metal's surface energy if that is less. The contact angle follows from it by the Young–Dupré equation.", "method": "r²SCAN+rVV10 with PAW at 450 eV, in the DFT code. The learned potential PET-MAD searched for the face's reconstruction and the film's placing, and DFT relaxed the lowest that it found, with the ceramic's lower half held and the film's outer layers rigid. There is no dipole correction. Each material's crystal and surface energy, and an insulator's band edges, were calculated once beforehand, and aren't among this design's timed runs.", "check_against_measurements": {"summary": "The work of adhesion was compared with published wetting, mostly read at second hand (Harding 1970, Ogino 1973, Li 1992, Gladkikh 2015, and others). Nearly all is of liquid drops, whose works were divided by 0.78, the median ratio of the liquids' measured tensions to the calculated surface energies. On 46 pairs, changes were 0.73 J/m² off, against 0.84 for predicting none, but changes of substrate alone were no better than predicting none, and Fe, Co and Ni on silica came out about 1 J/m² too low. So the least change is supported only for a change of metal. A single contact angle, fitted to all pairs, does better, at 0.60. Pairs that reacted in the laboratory were left out, though some are allowed here, such as Ti on MgO. The angle was not scored, and the height and the barrier are unchecked. Three pairs that were found later, on Y₂O₃ and BaTiO₃, were missed by 0.4 to 0.6 J/m², and leave those figures nearly as they are. Only 16 of the listed crystals were compared, so the rest are unchecked, as are films of Sb, Bi and compounds.", "properties": {"work of adhesion": {"bar": "missed, with an error in a change of 0.73 J/m² where at most 0.45 was allowed, and 73% of signs right where 80% were needed", "least_change_taken_as_resolved": "0.8 J/m²"}}, "failed": {"a work of adhesion's change between two substrates": "an error in a change of 0.68 J/m², against a bar of 0.45 and 0.60 for predicting no change"}}, "known_limit": "The work to part is the strained film's, while the metal's surface energy is the unstrained one. The contact angle, the cap on the work of adhesion and any interface energy therefore mix the two, and may be biased where the strain changes the film's area by over 5%, as it does in this cell. The size of that bias wasn't calculated.", "warnings": ["This face's ending names its highest atoms, or an ionic crystal's highest cation, which needn't make up its whole outer plane."], "caution": "Some of these results are doubtful; see the notes after them.", "work_of_adhesion_J_per_m2": 0.66, "work_to_part_J_per_m2": 0.66, "work_to_part_before_sides_relax_J_per_m2": 1.02, "work_to_part_by_PET_MAD_J_per_m2": 0.39, "given_back_as_sides_relax_J_per_m2": {"film": 0.14, "ceramic": 0.22}, "contact_angle_degrees": 122, "metal_surface_energy_J_per_m2": 1.39, "ceramic_surface_energy_mean_of_both_faces_J_per_m2": 1.73, "first_layer_above_highest_ceramic_atom_angstrom": 0.81, "first_layer_to_nearest_ceramic_atom": {"Au–O": {"least_angstrom": 2.09, "mean_angstrom": 3.04, "film_atoms": 14, "film_atoms_near_the_least": 3, "near_means_within_angstrom": 0.35}, "Au–Al": {"least_angstrom": 3.3, "mean_angstrom": 4.04, "film_atoms": 14, "film_atoms_near_the_least": 3, "near_means_within_angstrom": 0.35}, "Au–Li": {"least_angstrom": 2.57, "mean_angstrom": 2.86, "film_atoms": 14, "film_atoms_near_the_least": 10, "near_means_within_angstrom": 0.35}}, "in_the_top_angstrom_of_a_cell_of_the_bare_face": "2 Li and 2 O", "area_angstrom2": 124.7, "film_principal_strains": [0.0583, 0.001], "angle_as_laid_between_film_shortest_in_plane_bond_and_face_shortest_repeat_degrees": 11.1, "k_mesh": [3, 2, 1], "electron_barrier_with_HSE06_edges_eV": 3.55, "ceramic_HSE06_gap_on_its_mesh_eV": 6.59, "barrier_range_over_the_middle_atoms_eV": 0.34, "barrier_definition": "The bulk's HSE06 conduction edge, lined up on the electrostatic potential at the slab's middle atoms, less the slab's r²SCAN+rVV10 Fermi level. The range is the span of those atoms' line-ups. That span is between single sites of a thin, relaxed slab, and isn't the mean's error. In 173 test designs the innermost atoms alone moved the mean by at most about 0.25 eV.", "bulk_HSE06_and_r2SCAN_edges_seconds_on_16_CPUs": 29, "crystals": ["LiAlO₂ is indexed in P41212, with a = 5.143 Å, c = 6.233 Å, as DFT relaxed it. It started from the Crystallography Open Database's entry 4002659, which PET-MAD relaxed first."], "structure_relaxed_by_PET_MAD": {"cell_angstrom": [[-8.081, 5.143, 0.0], [-8.081, -10.285, 0.0], [0.0, 0.0, 30.6]], "elements": ["O", "O", "O", "Al", "Al", "Al", "O", "O", "O", "O", "O", "O", "Al", "Al", "Al", "Al", "Al", "Al", "O", "O", "O", "O", "O", "O", "Al", "Al", "Al", "O", "O", "O", "Li", "Li", "Li", "O", "O", "O", "Li", "Li", "Li", "Li", "Li", "Li", "O", "O", "O", "Li", "Li", "Li", "O", "O", "O", "Al", "Al", "Al", "O", "O", "O", "O", "O", "O", "Al", "Al", "Al", "Al", "Al", "Al", "O", "O", "O", "O", "O", "O", "Al", "Al", "Al", "O", "O", "O", "Li", "Li", "Li", "O", "O", "O", "Li", "Li", "Li", "Li", "Li", "Li", "O", "O", "O", "Li", "Li", "Li", "O", "O", "O", "Al", "Al", "Al", "O", "O", "O", "O", "O", "O", "Al", "Al", "Al", "Al", "Al", "Al", "O", "O", "O", "O", "O", "O", "Al", "Al", "Al", "O", "O", "O", "Li", "Li", "Li", "O", "O", "O", "Li", "Li", "Li", "Li", "Li", "Li", "O", "O", "O", "Li", "Li", "Li", "Au", "Au", "Au", "Au", "Au", "Au", "Au", "Au", "Au", "Au", "Au", "Au", "Au", "Au", "Au", "Au", "Au", "Au", "Au", "Au", "Au", "Au", "Au", "Au", "Au", "Au", "Au", "Au", "Au", "Au", "Au", "Au", "Au", "Au", "Au", "Au", "Au", "Au", "Au", "Au", "Au", "Au", "Au", "Au", "Au", "Au", "Au", "Au", "Au", "Au", "Au", "Au", "Au", "Au", "Au", "Au"], "positions_angstrom": [[-13.043, -3.844, 5.5], [-4.962, 1.299, 5.5], [-4.962, -3.844, 5.5], [-14.522, -4.403, 6.029], [-6.441, 0.74, 6.029], [-6.441, -4.403, 6.029], [-7.016, -5.974, 5.919], [-7.016, 4.312, 5.919], [-7.016, -0.831, 5.919], [-10.341, -4.246, 6.5], [-2.26, 0.896, 6.5], [-10.341, 0.896, 6.5], [-10.308, -0.763, 6.811], [-10.308, -5.906, 6.811], [-2.227, -0.763, 6.811], [-11.905, -3.437, 6.714], [-3.824, 1.706, 6.714], [-3.824, -3.437, 6.714], [-11.701, -1.706, 6.876], [-11.701, -6.849, 6.876], [-3.62, -1.706, 6.876], [-7.287, -8.594, 7.191], [-7.287, 1.692, 7.191], [-7.287, -3.451, 7.191], [-7.358, -6.844, 7.348], [-7.358, 3.442, 7.348], [-7.358, -1.701, 7.348], [-9.054, -1.447, 7.739], [-9.054, -6.59, 7.739], [-9.054, 3.696, 7.739], [-9.127, -3.544, 7.747], [-9.127, -8.687, 7.747], [-9.127, 1.598, 7.747], [-12.467, -4.056, 8.312], [-4.386, 1.087, 8.312], [-4.386, -4.056, 8.312], [-12.678, -0.965, 8.351], [-12.678, -6.108, 8.351], [-4.598, -0.965, 8.351], [-14.236, -3.502, 8.861], [-6.155, 1.641, 8.861], [-6.155, -3.502, 8.861], [-6.369, -6.605, 8.8], [-6.369, 3.68, 8.8], [-6.369, -1.463, 8.8], [-9.802, -1.612, 9.482], [-9.802, -6.755, 9.482], [-1.721, -1.612, 9.482], [-9.837, -3.651, 9.534], [-9.837, -8.794, 9.534], [-9.837, 1.491, 9.534], [-11.473, -4.231, 9.764], [-3.392, 0.911, 9.764], [-3.392, -4.231, 9.764], [-11.474, -0.849, 9.971], [-11.474, -5.992, 9.971], [-3.394, -0.849, 9.971], [-15.194, -4.277, 10.343], [-7.113, 0.866, 10.343], [-7.113, -4.277, 10.343], [-6.919, -6.032, 10.374], [-6.919, 4.253, 10.374], [-6.919, -0.89, 10.374], [-8.608, -3.472, 10.778], [-8.608, -8.615, 10.778], [-8.608, 1.671, 10.778], [-8.402, -1.718, 10.824], [-8.402, -6.861, 10.824], [-8.402, 3.424, 10.824], [-12.164, -3.424, 11.161], [-4.084, 1.718, 11.161], [-4.084, -3.424, 11.161], [-12.158, -1.671, 11.372], [-12.158, -6.813, 11.372], [-4.077, -1.671, 11.372], [-5.702, -6.216, 11.634], [-13.782, -6.214, 11.631], [-5.701, -1.075, 11.633], [-13.812, -4.173, 11.833], [-5.726, 0.959, 11.824], [-5.725, -4.19, 11.829], [-9.164, -4.051, 12.348], [-9.177, -9.194, 12.338], [-9.174, 1.058, 12.321], [-9.335, -1.003, 12.37], [-9.321, -6.111, 12.367], [-1.252, -0.957, 12.353], [-10.98, -3.529, 12.83], [-2.894, 1.616, 12.827], [-2.888, -3.552, 12.829], [-11.153, -1.494, 12.808], [-11.136, -6.606, 12.789], [-3.056, -1.485, 12.796], [-6.482, -6.737, 13.333], [-6.493, 3.54, 13.302], [-6.481, -1.651, 13.303], [-14.614, -3.599, 13.475], [-6.524, 1.521, 13.466], [-6.513, -3.638, 13.482], [-8.135, -4.245, 13.777], [-8.146, -9.372, 13.763], [-8.13, 0.86, 13.729], [-8.11, -0.894, 13.95], [-8.134, -6.007, 13.979], [-8.135, 4.29, 13.952], [-11.937, -4.252, 14.382], [-3.84, 0.859, 14.359], [-3.829, -4.298, 14.368], [-11.666, -0.922, 14.398], [-11.668, -6.013, 14.362], [-3.581, -0.907, 14.376], [-13.452, -3.443, 14.823], [-5.332, 1.725, 14.779], [-5.326, -3.47, 14.802], [-13.181, -1.691, 14.853], [-13.171, -6.812, 14.76], [-5.077, -1.711, 14.809], [-8.828, -3.454, 15.209], [-8.872, -8.596, 15.193], [-8.875, 1.64, 15.131], [-8.764, -1.679, 15.426], [-8.824, -6.817, 15.41], [-8.804, 3.394, 15.34], [-10.393, -1.063, 15.593], [-10.433, -6.167, 15.584], [-2.313, -1.051, 15.585], [-10.504, -4.199, 15.747], [-2.451, 0.92, 15.747], [-10.515, 0.886, 15.747], [-14.214, -4.042, 16.265], [-5.981, 1.184, 16.283], [-6.005, -4.008, 16.303], [-5.935, -5.837, 16.242], [-14.026, -5.87, 16.121], [-5.983, -0.596, 15.998], [-6.826, -7.86, 17.337], [-6.12, 2.309, 17.663], [-6.351, -2.5, 17.266], [-7.762, -6.366, 16.753], [-7.645, 3.738, 16.622], [-7.618, -1.202, 16.677], [-7.804, -4.434, 16.604], [-7.887, -9.761, 16.498], [-7.806, 0.78, 16.538], [-7.457, -0.485, 19.011], [-4.606, -0.828, 19.056], [-2.651, -2.587, 18.306], [-8.243, 3.652, 18.684], [-7.946, -3.377, 19.193], [-4.939, -4.066, 19.015], [-10.27, -0.066, 18.905], [-11.488, -5.576, 18.991], [-8.687, -6.181, 18.874], [-5.229, -6.945, 19.157], [-10.7, -2.832, 18.959], [-3.719, 1.858, 19.126], [-8.992, -9.033, 19.072], [-14.206, -4.675, 19.111], [-8.549, 1.631, 20.67], [-5.798, 0.881, 20.922], [-2.672, -0.004, 21.018], [0.181, -0.662, 21.155], [-9.05, -1.426, 21.103], [-6.125, -2.183, 21.039], [-3.241, -2.839, 21.045], [-12.458, -3.706, 21.091], [-9.63, -4.483, 21.068], [-6.699, -5.165, 20.956], [-3.784, -5.768, 21.154], [-13.188, -6.657, 20.957], [-10.153, -7.293, 21.07], [-7.252, -7.97, 21.007], [-7.299, -0.319, 23.05], [-4.413, -1.054, 23.05], [-1.527, -1.788, 23.05], [-6.722, 2.62, 23.05], [-7.876, -3.258, 23.05], [-4.99, -3.992, 23.05], [-10.185, 0.416, 23.05], [-11.34, -5.462, 23.05], [-8.454, -6.197, 23.05], [-5.568, -6.931, 23.05], [-10.762, -2.523, 23.05], [-3.836, 1.885, 23.05], [-9.031, -9.135, 23.05], [-14.225, -4.727, 23.05], [-8.454, 1.518, 25.1], [-5.568, 0.783, 25.1], [-2.682, 0.048, 25.1], [0.204, -0.686, 25.1], [-9.031, -1.421, 25.1], [-6.145, -2.156, 25.1], [-3.259, -2.89, 25.1], [-12.494, -3.625, 25.1], [-9.608, -4.36, 25.1], [-6.722, -5.094, 25.1], [-3.836, -5.829, 25.1], [-13.071, -6.564, 25.1], [-10.185, -7.298, 25.1], [-7.299, -8.033, 25.1]]}, "structure_relaxed_by_DFT": {"cell_angstrom": [[-8.081, 5.143, 0.0], [-8.081, -10.285, 0.0], [0.0, 0.0, 30.6]], "elements": ["O", "O", "O", "Al", "Al", "Al", "O", "O", "O", "O", "O", "O", "Al", "Al", "Al", "Al", "Al", "Al", "O", "O", "O", "O", "O", "O", "Al", "Al", "Al", "O", "O", "O", "Li", "Li", "Li", "O", "O", "O", "Li", "Li", "Li", "Li", "Li", "Li", "O", "O", "O", "Li", "Li", "Li", "O", "O", "O", "Al", "Al", "Al", "O", "O", "O", "O", "O", "O", "Al", "Al", "Al", "Al", "Al", "Al", "O", "O", "O", "O", "O", "O", "Al", "Al", "Al", "O", "O", "O", "Li", "Li", "Li", "O", "O", "O", "Li", "Li", "Li", "Li", "Li", "Li", "O", "O", "O", "Li", "Li", "Li", "O", "O", "O", "Al", "Al", "Al", "O", "O", "O", "O", "O", "O", "Al", "Al", "Al", "Al", "Al", "Al", "O", "O", "O", "O", "O", "O", "Al", "Al", "Al", "O", "O", "O", "Li", "Li", "Li", "O", "O", "O", "Li", "Li", "Li", "Li", "Li", "Li", "O", "O", "O", "Li", "Li", "Li", "Au", "Au", "Au", "Au", "Au", "Au", "Au", "Au", "Au", "Au", "Au", "Au", "Au", "Au", "Au", "Au", "Au", "Au", "Au", "Au", "Au", "Au", "Au", "Au", "Au", "Au", "Au", "Au", "Au", "Au", "Au", "Au", "Au", "Au", "Au", "Au", "Au", "Au", "Au", "Au", "Au", "Au", "Au", "Au", "Au", "Au", "Au", "Au", "Au", "Au", "Au", "Au", "Au", "Au", "Au", "Au"], "positions_angstrom": [[-13.043, -3.844, 5.5], [-4.962, 1.299, 5.5], [-4.962, -3.844, 5.5], [-14.522, -4.403, 6.029], [-6.441, 0.74, 6.029], [-6.441, -4.403, 6.029], [-7.016, -5.974, 5.919], [-7.016, 4.312, 5.919], [-7.016, -0.831, 5.919], [-10.341, -4.246, 6.5], [-2.26, 0.896, 6.5], [-10.341, 0.896, 6.5], [-10.308, -0.763, 6.811], [-10.308, -5.906, 6.811], [-2.227, -0.763, 6.811], [-11.905, -3.437, 6.714], [-3.824, 1.706, 6.714], [-3.824, -3.437, 6.714], [-11.701, -1.706, 6.876], [-11.701, -6.849, 6.876], [-3.62, -1.706, 6.876], [-7.287, -8.594, 7.191], [-7.287, 1.692, 7.191], [-7.287, -3.451, 7.191], [-7.358, -6.844, 7.348], [-7.358, 3.442, 7.348], [-7.358, -1.701, 7.348], [-9.054, -1.447, 7.739], [-9.054, -6.59, 7.739], [-9.054, 3.696, 7.739], [-9.127, -3.544, 7.747], [-9.127, -8.687, 7.747], [-9.127, 1.598, 7.747], [-12.467, -4.056, 8.312], [-4.386, 1.087, 8.312], [-4.386, -4.056, 8.312], [-12.678, -0.965, 8.351], [-12.678, -6.108, 8.351], [-4.598, -0.965, 8.351], [-14.236, -3.502, 8.861], [-6.155, 1.641, 8.861], [-6.155, -3.502, 8.861], [-6.369, -6.605, 8.8], [-6.369, 3.68, 8.8], [-6.369, -1.463, 8.8], [-9.802, -1.612, 9.482], [-9.802, -6.755, 9.482], [-1.721, -1.612, 9.482], [-9.837, -3.651, 9.534], [-9.837, -8.794, 9.534], [-9.837, 1.491, 9.534], [-11.473, -4.231, 9.764], [-3.392, 0.911, 9.764], [-3.392, -4.231, 9.764], [-11.474, -0.849, 9.971], [-11.474, -5.992, 9.971], [-3.394, -0.849, 9.971], [-15.194, -4.277, 10.343], [-7.113, 0.866, 10.343], [-7.113, -4.277, 10.343], [-6.919, -6.032, 10.374], [-6.919, 4.253, 10.374], [-6.919, -0.89, 10.374], [-8.608, -3.472, 10.778], [-8.608, -8.615, 10.778], [-8.608, 1.671, 10.778], [-8.402, -1.718, 10.824], [-8.402, -6.861, 10.824], [-8.402, 3.424, 10.824], [-12.164, -3.424, 11.161], [-4.084, 1.718, 11.161], [-4.084, -3.424, 11.161], [-12.158, -1.671, 11.372], [-12.158, -6.813, 11.372], [-4.077, -1.671, 11.372], [-5.703, -6.217, 11.638], [-13.782, -6.213, 11.632], [-5.701, -1.074, 11.637], [-13.812, -4.176, 11.822], [-5.73, 0.963, 11.808], [-5.724, -4.198, 11.812], [-9.173, -4.051, 12.343], [-9.197, -9.19, 12.328], [-9.185, 1.042, 12.308], [-9.346, -1.008, 12.352], [-9.332, -6.11, 12.343], [-1.279, -0.944, 12.316], [-10.986, -3.534, 12.813], [-2.905, 1.618, 12.821], [-2.894, -3.573, 12.813], [-11.15, -1.512, 12.806], [-11.132, -6.614, 12.791], [-3.064, -1.492, 12.806], [-6.487, -6.763, 13.323], [-6.514, 3.544, 13.285], [-6.499, -1.681, 13.273], [-14.62, -3.631, 13.479], [-6.529, 1.515, 13.457], [-6.508, -3.664, 13.472], [-8.137, -4.259, 13.756], [-8.163, -9.382, 13.739], [-8.133, 0.846, 13.702], [-8.114, -0.907, 13.928], [-8.15, -6.023, 13.942], [-8.193, 4.279, 13.905], [-11.92, -4.252, 14.378], [-3.849, 0.852, 14.371], [-3.822, -4.333, 14.355], [-11.676, -0.962, 14.392], [-11.674, -6.012, 14.355], [-3.62, -0.913, 14.37], [-13.449, -3.486, 14.822], [-5.336, 1.744, 14.764], [-5.311, -3.5, 14.777], [-13.189, -1.73, 14.852], [-13.183, -6.802, 14.729], [-5.104, -1.735, 14.804], [-8.799, -3.469, 15.204], [-8.88, -8.612, 15.179], [-8.898, 1.628, 15.089], [-8.767, -1.69, 15.402], [-8.843, -6.83, 15.366], [-8.864, 3.38, 15.274], [-10.401, -1.105, 15.583], [-10.441, -6.175, 15.583], [-2.38, -1.107, 15.609], [-10.5, -4.197, 15.753], [-2.477, 0.926, 15.787], [-10.504, 0.825, 15.717], [-14.202, -4.114, 16.265], [-5.99, 1.216, 16.267], [-5.965, -4.036, 16.298], [-5.896, -5.874, 16.254], [-14.052, -6.007, 16.184], [-6.031, -0.555, 15.903], [-6.891, -7.893, 17.233], [-5.903, 1.845, 17.93], [-6.3, -2.448, 17.134], [-7.746, -6.372, 16.676], [-7.754, 3.8, 16.547], [-7.614, -1.172, 16.628], [-7.777, -4.454, 16.548], [-7.905, -9.788, 16.434], [-7.822, 0.895, 16.514], [-7.403, -0.456, 18.851], [-4.569, -0.743, 18.833], [-2.789, -2.497, 17.854], [-8.21, 3.242, 18.507], [-7.869, -3.378, 19.036], [-4.893, -4.163, 18.723], [-10.165, 0.14, 18.732], [-11.4, -5.548, 18.725], [-8.646, -6.216, 18.735], [-5.176, -7.008, 18.929], [-10.604, -2.725, 18.79], [-3.472, 1.851, 18.878], [-8.862, -9.197, 18.917], [-14.127, -4.736, 18.848], [-8.438, 1.551, 20.627], [-5.656, 0.864, 20.727], [-2.583, -0.078, 20.767], [0.31, -0.712, 20.862], [-9.005, -1.453, 20.845], [-6.006, -2.229, 20.758], [-3.159, -2.868, 20.643], [-12.385, -3.758, 20.812], [-9.588, -4.494, 20.803], [-6.618, -5.208, 20.717], [-3.72, -5.792, 20.858], [-13.088, -6.707, 20.623], [-10.071, -7.325, 20.848], [-7.161, -8.006, 20.736], [-7.226, -0.36, 22.724], [-4.34, -1.094, 22.724], [-1.455, -1.829, 22.724], [-6.649, 2.579, 22.724], [-7.804, -3.298, 22.724], [-4.918, -4.033, 22.724], [-10.112, 0.375, 22.724], [-11.267, -5.502, 22.724], [-8.381, -6.237, 22.724], [-5.495, -6.972, 22.724], [-10.69, -2.564, 22.724], [-3.763, 1.844, 22.724], [-8.958, -9.176, 22.724], [-14.153, -4.768, 22.724], [-8.381, 1.477, 24.774], [-5.495, 0.742, 24.774], [-2.609, 0.008, 24.774], [0.277, -0.727, 24.774], [-8.958, -1.462, 24.774], [-6.072, -2.196, 24.774], [-3.186, -2.931, 24.774], [-12.421, -3.666, 24.774], [-9.535, -4.4, 24.774], [-6.649, -5.135, 24.774], [-3.763, -5.87, 24.774], [-12.998, -6.604, 24.774], [-10.112, -7.339, 24.774], [-7.226, -8.074, 24.774]]}, "notes_on_the_results": {"warnings": ["The first layer's atoms have moved sideways against one another by 0.6 Å in rms, so that layer has turned or rearranged under the rest of the film, and the results are for that structure. In PET-MAD this placing takes 0.39 J/m² to part, against a median of 0.36 for all 16.", "The ceramic's top, from which the height is taken, is at its highest Li, and 0.66 Å above the bare face's. Of the atoms in its outer 1 Å, 1 of 6 Li has risen by 0.66 Å, 1 of 6 Li has sunk by 0.13 Å and 1 of 6 O has sunk by 0.15 Å. The rest have kept their heights within 0.1 Å.", "Relaxed from where they part, the two sides would give 0.73 J/m². The work to part is less, since a side lies lower when it's relaxed as it was first made."]}, "run_times": ["search of a film's placings with PET-MAD (200 atoms): 209 s on 16 vCPUs (AMD EPYC).", "r²SCAN+rVV10 relaxation of a slab, 5 runs (56 to 200 atoms): 103 to 1,200 s each on 16 vCPUs (AMD EPYC, Intel Xeon).", "r²SCAN+rVV10 levels of a slab (200 atoms): 180 s on 16 vCPUs (Intel Xeon)."]}